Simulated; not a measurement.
{"formula": "VSbS4", "space_group": "C2/m", "property": "band gap", "method": {"name": "HSE06, without phonons or spin–orbit coupling, but for the values that name the coupling", "program": "dft", "known_error": "In our tests on 44 magnetic insulators of 3d metals, HSE06 missed the measured gap, mostly an edge of absorption, by 0.7 eV on average, and was usually too wide."}, "notes": ["Whether the gap is direct is judged in the zone of the magnetic cell, which is twice as large as the crystal's primitive cell and folds its bands.", "HSE06 can open a false gap in a magnetic chalcogenide, pnictide or intermetallic compound of V, Cr, Fe, Co or Ni that is really a metal, or make a real gap far too wide: in one of our tests three times the measured one.", "That is with the moments along c, and is only an estimate, since a magnet's band edges may be other states in the two methods.", "The remaining notes are on the crystal's structure and ground state.", "r²SCAN+rVV10 can choose the wrong magnetic order, or give one to a crystal that really has none."], "values": {"band_gap_eV": 1.21, "gap_type": "direct", "least_direct_gap_eV": 1.21, "band_gap_with_spin_orbit_eV": 1.21}, "structure": {"cell": {"a": 13.086, "b": 3.503, "c": 6.252, "beta": 117.8}, "sites": [["V", "2a", 0, 0, 0], ["Sb", "2d", 0, 0.5, 0.5], ["S", "4i", 0.1236, 0, 0.8055], ["S", "4i", 0.3832, 0, 0.7258]], "relaxed_in": "r²SCAN+rVV10", "starting_structure": "a calculated one from the Alexandria database"}, "ground_state": {"method": "r²SCAN+rVV10", "program": "dft", "energy_above_hull_meV_per_atom": 23, "band_gap_eV": 0.6, "band_gap_with_spin_orbit_eV": 0.6, "magnetic_order": "antiferromagnetic"}, "notes_on_the_results": {"notes": ["Spin–orbit coupling doesn't change the gap in r²SCAN+rVV10 on this structure, and so is taken not to change HSE06's."]}, "run_times": {"this_property": ["HSE06 single point with band energies (12 atoms, 3×3×3 k-mesh, bands at 9 k-points, spin-polarised): 30 s on 16 vCPUs (AMD EPYC)."]}}